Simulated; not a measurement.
{"guest": "Ta", "face": "C54-TiSi₂(131)", "about": "Ta in place of Ti, from the face inwards. That bears on whether it gathers at the face of a growing film of TiSi2, or is buried in it. The face was cut from the crystal with a = 4.81, b = 8.27, c = 8.54 Å, with Si and Ti outermost.", "method": "Plane-wave PAW DFT in VASP 6.6.1, with its usual datasets at 450 eV. rev-vdW-DF2 made the structures, from the proposals of the learned potential PET-MAD. RPBE, BEEF-vdW and r²SCAN+rVV10 are single points on those, with all lengths scaled to each one's own lattice. The face is an ideal one, in a small cell with no other defect, and energies are electronic unless they say otherwise. The slab is Ti20Si40, 9.8 Å thick with its lowest 18 atoms held, in a cell of 0.74 nm² by 23.3 Å. Its k-mesh is 3×2 shifted for structures and 4×4 shifted for energies, which are extrapolated from a Gaussian smearing of 0.2 eV, and have a dipole correction. The slab's runs have no spin, and each state was tested for a magnet from one start in rev-vdW-DF2. Against rev-vdW-DF2's, lengths are +0.7% in RPBE, -0.1% in BEEF-vdW, -0.4% in r²SCAN+rVV10. The guest is counted from solid Ta, and the atom that it replaces from solid Ti, which needn't be in equilibrium with this compound.", "search": "One Ti atom was replaced in each of 4 of its planes. At each site, PET-MAD relaxed 32 starts up to 1.5 Å off the site, and DFT the lowest one or two that stayed within 2.4 Å of it and left the other atoms on theirs. Any structure in which whole planes of the film had slid was set aside, even if lower, since these values are for the unfaulted film. The guest may be lower between the atoms, on top of the face, or where a neighbour has filled the site, none of which is sought here, and nor is any barrier.", "known_errors": ["Our check against measurements, mostly quoted ones, had only lone atoms in pure metals, with no halogen and only two on a lattice site. It added the interstitials' zero-point energies. For the deepest H's energy against the enthalpy of solution in the bulk, in 14 cases (H), rev-vdW-DF2 was off by a mean 0.11 eV (24% of their mean size), and by 21% in the changes between them, which met our mark. The first figure is 42% in RPBE, 52% in BEEF-vdW and 23% in r²SCAN+rVV10. For the face's state against the deepest, beside the enthalpy of segregation, in 15 cases (C, S, Si and H), rev-vdW-DF2 was off by a mean 0.29 eV (23% of their mean size), and by 56% in the changes between them, which missed our mark. The first figure is 25% in RPBE, 25% in BEEF-vdW and 30% in r²SCAN+rVV10. Those on a lattice site were off by 0.70 eV (50%) and 0.75 eV (79%), against measurements that we had marked beforehand as weak.", "In random samples, the differences between a case's states and tops moved by a mean 0.01 eV (1% of their mean size) and at most 0.10 eV, in 174 cases, with two more k-points each way in rev-vdW-DF2. Lone atoms' formation energies then moved by a mean 0.01 eV (1% of their mean size) and at most 0.14 eV, in 171 cases. The Bader charges' grid wasn't tested.", "Our DFT code, a second code with its own datasets, differed on the energies between states and tops by a mean 0.02 eV (1% of their mean size) and at most 0.14 eV, in 122 cases, and in r²SCAN+rVV10 by a mean 0.02 eV (1% of their mean size) and at most 0.15 eV, in 122 cases. It didn't repeat the formation energies.", "On lattice sites, a larger slab moved those differences in rev-vdW-DF2 by a mean 0.11 eV (13% of their mean size) and at most 0.53 eV, in 18 cases, and the formation energies by a mean 0.09 eV (5% of their mean size) and at most 0.59 eV, in 20 cases.", "Between the atoms, a larger slab moved those differences in rev-vdW-DF2 by a mean 0.08 eV (4% of their mean size) and at most 0.37 eV, in 9 cases, and the formation energies by a mean 0.05 eV (4% of their mean size) and at most 0.20 eV, in 9 cases.", "With three times the starts, on the same potential, 1 of 119 states and 1 of 15 tops were new or over 0.05 eV lower."], "sites": [{"site_under_the_outermost_atoms_Å": 0.0, "the_guest_lies": "in the site", "formation_energy_eV": {"rev-vdW-DF2": 0.87, "RPBE": 0.78, "BEEF-vdW": 0.84, "r²SCAN+rVV10": 0.85, "range": "0.09 eV, 11% of their mean size", "signs": "agree"}, "energy_over_that_at_4.6_Å_eV": {"rev-vdW-DF2": 0.64, "RPBE": 0.63, "BEEF-vdW": 0.67, "r²SCAN+rVV10": 0.68, "range": "0.05 eV, 8% of their mean size", "signs": "agree"}, "in_rev-vdW-DF2": {"move_off_the_site_Å": 0.08, "height_over_the_clean_face's_outermost_atoms_Å": -0.12, "nearest_neighbours_Å": {"Si": [2.55, 2.57, 2.59, 2.67, 2.71, 2.75, 2.76], "Ti": [3.02, 3.16]}, "bader_charge_e": 0.7, "largest_move_of_a_film_atom_Å": 0.06, "it_and_its_neighbours_Å": "Ta 0.00 0.00 -0.12; Si -1.48 -2.03 -0.56; Si 0.60 2.45 -0.62; Si 1.52 -2.06 -0.51; Si 1.49 0.64 -2.24; Si -1.38 0.65 -2.36; Si 2.75 0.04 0.00; Si -2.76 0.05 0.01; Ti 0.06 -1.40 -2.80; Ti -2.02 2.37 -0.62"}}, {"site_under_the_outermost_atoms_Å": 0.6, "the_guest_lies": "in the site", "formation_energy_eV": {"rev-vdW-DF2": 0.39, "RPBE": 0.29, "BEEF-vdW": 0.35, "r²SCAN+rVV10": 0.32, "range": "0.10 eV, 30% of their mean size", "signs": "agree"}, "energy_over_that_at_4.6_Å_eV": {"rev-vdW-DF2": 0.16, "RPBE": 0.14, "BEEF-vdW": 0.18, "r²SCAN+rVV10": 0.15, "range": "0.04 eV, 25% of their mean size", "signs": "agree"}, "in_rev-vdW-DF2": {"move_off_the_site_Å": 0.04, "height_over_the_clean_face's_outermost_atoms_Å": -0.65, "nearest_neighbours_Å": {"Si": [2.55, 2.55, 2.6, 2.63, 2.67, 2.68, 2.71, 2.72], "Ti": [3.16, 3.16, 3.17]}, "bader_charge_e": 0.72, "largest_move_of_a_film_atom_Å": 0.07, "it_and_its_neighbours_Å": "Ta 0.00 0.00 -0.65; Si -0.81 -2.31 0.05; Si 0.65 -1.75 -2.38; Si 1.36 2.11 0.03; Si -1.45 2.10 0.00; Si 2.67 0.05 -0.56; Si 1.43 0.62 -2.83; Si -2.71 0.01 -0.51; Si -1.39 0.67 -2.90; Ti 2.00 -2.37 -0.06; Ti -2.08 -1.71 -2.31; Ti 0.00 2.71 -2.28"}}, {"site_under_the_outermost_atoms_Å": 2.8, "the_guest_lies": "in the site", "formation_energy_eV": {"rev-vdW-DF2": 0.23, "RPBE": 0.14, "BEEF-vdW": 0.17, "r²SCAN+rVV10": 0.16, "range": "0.09 eV, 51% of their mean size", "signs": "agree"}, "energy_over_that_at_4.6_Å_eV": {"rev-vdW-DF2": 0.0, "RPBE": -0.01, "BEEF-vdW": 0.0, "r²SCAN+rVV10": 0.0, "range": "0.01 eV, of values near zero", "signs": "too near zero to tell"}, "in_rev-vdW-DF2": {"move_off_the_site_Å": 0.0, "height_over_the_clean_face's_outermost_atoms_Å": -2.82, "nearest_neighbours_Å": {"Si": [2.59, 2.59, 2.6, 2.6, 2.77, 2.77, 2.79, 2.79, 2.8, 2.83], "Ti": [3.11, 3.16, 3.22, 3.23]}, "bader_charge_e": 0.74, "largest_move_of_a_film_atom_Å": 0.05, "it_and_its_neighbours_Å": "Ta 0.00 0.00 -2.82; Si -1.47 2.07 -2.33; Si 1.45 2.05 -2.19; Si -0.67 -2.43 -2.18; Si 0.67 -1.73 -4.64; Si 2.77 0.02 -2.89; Si -2.77 -0.02 -2.81; Si 1.40 0.64 -5.15; Si -1.53 -0.61 -0.56; Si 1.44 -0.64 -0.50; Si -1.40 0.65 -5.19; Ti -0.07 1.41 -0.05; Ti 2.05 -2.35 -2.31; Ti 0.00 2.70 -4.58; Ti -2.09 -1.73 -4.58"}}, {"site_under_the_outermost_atoms_Å": 4.6, "the_guest_lies": "in the site", "formation_energy_eV": {"rev-vdW-DF2": 0.23, "RPBE": 0.15, "BEEF-vdW": 0.17, "r²SCAN+rVV10": 0.17, "range": "0.08 eV, 44% of their mean size", "signs": "agree"}, "in_rev-vdW-DF2": {"move_off_the_site_Å": 0.01, "height_over_the_clean_face's_outermost_atoms_Å": -4.58, "nearest_neighbours_Å": {"Si": [2.58, 2.59, 2.59, 2.59, 2.77, 2.77, 2.77, 2.79, 2.83, 2.85], "Ti": [3.19, 3.2, 3.22, 3.23]}, "bader_charge_e": 0.74, "largest_move_of_a_film_atom_Å": 0.06, "it_and_its_neighbours_Å": "Ta 0.00 0.00 -4.58; Si 0.70 2.40 -5.20; Si -1.42 -2.08 -5.19; Si 1.43 -2.09 -5.13; Si -0.67 1.72 -2.76; Si -2.77 0.01 -4.57; Si 2.77 0.01 -4.60; Si -1.44 -0.66 -2.31; Si 1.42 0.64 -6.90; Si -1.40 0.66 -6.95; Si 1.42 -0.67 -2.21; Ti -2.05 2.38 -5.16; Ti 0.02 -1.41 -7.45; Ti 0.00 -2.70 -2.82; Ti 2.09 1.72 -2.82"}}], "run_times": ["rev-vdW-DF2 single points on a crystal at several volumes in VASP, 3 runs (1 to 6 atoms): 398 to 784 s each on 16 vCPUs (AMD EPYC).", "RPBE single points on a crystal at several volumes in VASP, 3 runs (1 to 6 atoms): 25 to 281 s each on 16 vCPUs (AMD EPYC).", "BEEF-vdW single points on a crystal at several volumes in VASP, 3 runs (1 to 6 atoms): 386 to 917 s each on 16 vCPUs (AMD EPYC).", "r²SCAN+rVV10 single points on a crystal at several volumes in VASP, 3 runs (1 to 6 atoms): 97 to 1,004 s each on 16 vCPUs (AMD EPYC).", "a search with the learned potential PET-MAD, 5 runs (60 atoms): 46 to 68 s each on 16 vCPUs (AMD EPYC).", "rev-vdW-DF2 relaxation of a slab in VASP, with the learned potential PET-MAD choosing the steps, 6 runs (60 atoms): 523 to 1,246 s each on 16 vCPUs (AMD EPYC, Intel Xeon).", "rev-vdW-DF2 single point on a slab in VASP, with Bader's charges by critic2, 5 runs (60 atoms): 597 to 3,227 s each on 16 vCPUs (AMD EPYC, Intel Xeon).", "RPBE, BEEF-vdW and r²SCAN+rVV10 single points on a slab in VASP, 5 runs (60 atoms): 2,307 to 4,865 s each on 16 vCPUs (AMD EPYC, Intel Xeon).", "rev-vdW-DF2 test for spin in VASP, 5 runs (60 atoms): 799 to 1,679 s each on 16 vCPUs (AMD EPYC, Intel Xeon)."]}